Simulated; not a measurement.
{"formula": "Si2Se3S", "space_group": "Cm", "property": "lattice thermal conductivity", "of": {"temperature_K": 600}, "method": {"name": "the phonons' Boltzmann equation by relaxation times, with three-phonon and isotope scattering, and wave-like tunnelling between branches, on forces from r²SCAN+rVV10", "program": "The DFT code and phono3py 4.13, with our own scripts for the force constants", "known_error": "In our tests near 300 K, some in PBEsol, crystals that were too anharmonic for this method or had imaginary modes came out at 0.3 to 4 times the measured value."}, "notes": ["Se and S are ordered here on sites with like surroundings, over which a real sample may mix them at random. The conductivity is the ordered model's. Scattering by disorder is left out, so the disordered alloy's may be several times lower, above all where it mixes unlike masses.", "An element's sites are numbered in the order in which the structure lists them.", "Wavevectors q are in the reciprocal axes of the conventional cell.", "The remaining notes are on the crystal's structure and ground state.", "The gap in r²SCAN+rVV10 is typically 20 to 30% too narrow, by our tests."], "caution": "Some of these results are doubtful; see the notes after them.", "values": {"conductivity_W_per_m_K": null}, "structure": {"cell": {"a": 11.293, "b": 5.759, "c": 5.856, "beta": 121.02}, "sites": [["Si", "4b", 0, 0.2467, 0], ["Se", "2a", 0.1249, 0, 0.3472], ["Se", "2a", 0.3727, 0, 0.0863], ["Se", "2a", 0.6225, 0, 0.9012], ["S", "2a", 0.8865, 0, 0.6876]], "relaxed_in": "r²SCAN+rVV10", "starting_structure": "a calculated one from the Open Quantum Materials Database"}, "ground_state": {"method": "r²SCAN+rVV10", "program": "dft", "energy_above_hull_meV_per_atom": 17, "magnetic_order": "none"}, "notes_on_the_results": {"notes": ["The conductivity isn't settled, since the fitted force constants give imaginary phonons, among them a long sound wave of 2i cm⁻¹ at q = (0, 1/13, 0) (in the Brillouin zone of Cm), moving the atoms mostly along c, with 73% of its kinetic energy on Se (24% on Se2 and 24% on Se3) and 17% on Si, which may be the fit's error or a real instability.", "With the imaginary modes simply left out, phono3py gives 2.4 W/(m K) at 600 K, as a mean over directions, with principal values from 0.41 to 6.3. That is by relaxation times and tunnelling, and without four-phonon scattering. It may be far off, and counts as no value. In our test in DFT, five real crystals with modes of up to 110i cm⁻¹ came out at 0.3 to 1.9 times their measured conductivities.", "In its harmonic spectrum, by frozen waves, a mode at Γ or on the zone's boundary is too soft, beside the calculation's noise, to be sure of its frequency or that it's real."]}, "run_times": {"this_property": ["Drawing of randomly displaced supercells: 2 s on 4 vCPUs (Intel Xeon).", "r²SCAN+rVV10 single point, 146 runs: from 5 s (24 atoms, 12 k-points) to 15 s (30 atoms, 12 k-points) on 16 vCPUs, summing to 23 min.", "r²SCAN+rVV10 single point, 102 runs: from 10 s (18 atoms, 12 k-points) to 19 s (30 atoms, 6 k-points) on 4 vCPUs (AMD EPYC), summing to 24 min.", "r²SCAN DFPT permittivity and Born charges with their ground state (6 atoms, 120 k-points, further k-points of its own for the field's response): 11 s on 16 vCPUs (AMD EPYC).", "phono3py, harmonic phonons, after a fit of force constants to given forces (6 atoms, 2,002 q-points): 46 s on 16 vCPUs (Intel Xeon).", "phono3py, phonon Boltzmann transport by relaxation times with three-phonon scattering, after a fit of force constants to given forces (6 atoms, 2,002 q-points): 3.5 min on 16 vCPUs (AMD EPYC).", "Together these used 9.1 vCPU-hours."]}}